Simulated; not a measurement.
{"formula": "C11H18O3S2", "space_group": "P2_1", "property": "electric field gradients and quadrupole couplings", "method": {"name": "r²SCAN+rVV10", "program": "dft", "known_error": "In our tests on 74 crystals, 83 quadrupole couplings of various elements lay typically 10% from the measured ones, and within 25% four times in five, though small ones can be far off."}, "notes": ["The gradients are for atoms at rest. Vzz is the tensor's principal value of largest size. A coupling is the size of eQVzz/h, for the isotope's tabulated quadrupole moment Q (Stone, IAEA, INDC(NDS)-0833, 2021). A site's number counts its element's sites in the structure's order.", "Our tests had no ²H. Where water or a CH₃, NH₃ or NH₄ group turns, a measured coupling is an average, and can be far smaller.", "The remaining notes are on the crystal's structure and ground state.", "In a crystal of molecules, the gap in r²SCAN+rVV10 was typically 35 to 45% narrower than by G₀W₀ in our tests."], "caution": "Some of these results are doubtful; see the notes after them.", "structure": {"cell": {"a": 6.392, "b": 9.475, "c": 9.966, "beta": 99.81}, "sites": [["C", "2a", -0.0063, 0.0143, 0.2505], ["C", "2a", 0.1546, 0.3895, 0.7846], ["C", "2a", 0.1931, 0.3088, 0.6592], ["C", "2a", 0.2078, 0.8768, 0.4743], ["C", "2a", 0.2047, 1, 0.9369], ["C", "2a", 0.2841, 0.4089, 0.3058], ["C", "2a", 0.318, 0.7487, 0.9913], ["C", "2a", 0.3223, 0.8736, 0.8959], ["C", "2a", 0.3933, 0.3247, 0.2081], ["C", "2a", 0.3991, 0.7717, 0.7018], ["C", "2a", 0.4152, 0.8318, 0.561], ["H", "2a", 0.0069, 0.0753, 0.1597], ["H", "2a", 0.0649, 0.5858, 0.6784], ["H", "2a", 0.0405, 0.9719, 0.9414], ["H", "2a", 0.0932, 0.3189, 0.8557], ["H", "2a", 0.1238, 0.9492, 0.5321], ["H", "2a", 0.1542, 0.72, 0.9966], ["H", "2a", 0.1701, 0.3416, 0.3469], ["H", "2a", 0.2078, 0.0851, 0.8638], ["H", "2a", 0.2551, 0.3799, 0.5888], ["H", "2a", 0.2045, 0.5033, 0.2605], ["H", "2a", 0.3076, 0.4298, 0.8372], ["H", "2a", 0.3086, 0.2238, 0.6855], ["H", "2a", 0.2806, 0.0347, 0.0379], ["H", "2a", 0.2938, 0.2396, 0.1576], ["H", "2a", 0.3965, 0.6566, 0.9569], ["H", "2a", 0.3961, 0.7758, 0.0941], ["H", "2a", 0.3838, 0.6568, 0.6995], ["H", "2a", 0.4933, 0.751, 0.5071], ["O", "2a", 0.2345, 0.8365, 0.7591], ["O", "2a", 0.4506, 0.4526, 0.4122], ["O", "2a", 0.4653, 0.4144, 0.1109], ["S", "2a", 0.0427, 0.7218, 0.431], ["S", "2a", 0.2643, 0.9697, 0.3248]], "relaxed_in": "r²SCAN+rVV10", "starting_structure": "a measured one from the Crystallography Open Database"}, "values": {"sites": {"C1": {"Vzz_1e21_V_per_m2": 2.44, "asymmetry": 0.32}, "C2": {"Vzz_1e21_V_per_m2": -0.61, "asymmetry": 0.23}, "C3": {"Vzz_1e21_V_per_m2": 2.5, "asymmetry": 0.24}, "C4": {"Vzz_1e21_V_per_m2": -2.12, "asymmetry": 0.95}, "C5": {"Vzz_1e21_V_per_m2": 0.53, "asymmetry": 0.58}, "C6": {"Vzz_1e21_V_per_m2": 3.91, "asymmetry": 0.27}, "C7": {"Vzz_1e21_V_per_m2": 0.48, "asymmetry": 0.64}, "C8": {"Vzz_1e21_V_per_m2": 3.68, "asymmetry": 0.97}, "C9": {"Vzz_1e21_V_per_m2": 3.53, "asymmetry": 0.21}, "C10": {"Vzz_1e21_V_per_m2": 3.48, "asymmetry": 0.31}, "C11": {"Vzz_1e21_V_per_m2": 3.25, "asymmetry": 0.39}, "H1": {"Vzz_1e21_V_per_m2": 2.83, "asymmetry": 0.05, "isotope": "2H", "quadrupole_coupling_size_MHz": 0.196, "highest_NQR_line_MHz": 0.149}, "H2": {"Vzz_1e21_V_per_m2": 2.68, "asymmetry": 0.03, "isotope": "2H", "quadrupole_coupling_size_MHz": 0.185, "highest_NQR_line_MHz": 0.14}, "H3": {"Vzz_1e21_V_per_m2": 2.8, "asymmetry": 0.03, "isotope": "2H", "quadrupole_coupling_size_MHz": 0.194, "highest_NQR_line_MHz": 0.147}, "H4": {"Vzz_1e21_V_per_m2": 2.75, "asymmetry": 0.04, "isotope": "2H", "quadrupole_coupling_size_MHz": 0.19, "highest_NQR_line_MHz": 0.144}, "H5": {"Vzz_1e21_V_per_m2": 2.66, "asymmetry": 0.01, "isotope": "2H", "quadrupole_coupling_size_MHz": 0.184, "highest_NQR_line_MHz": 0.138}, "H6": {"Vzz_1e21_V_per_m2": 2.84, "asymmetry": 0.02, "isotope": "2H", "quadrupole_coupling_size_MHz": 0.196, "highest_NQR_line_MHz": 0.148}, "H7": {"Vzz_1e21_V_per_m2": 2.55, "asymmetry": 0.07, "isotope": "2H", "quadrupole_coupling_size_MHz": 0.176, "highest_NQR_line_MHz": 0.135}, "H8": {"Vzz_1e21_V_per_m2": 2.84, "asymmetry": 0.03, "isotope": "2H", "quadrupole_coupling_size_MHz": 0.196, "highest_NQR_line_MHz": 0.148}, "H9": {"Vzz_1e21_V_per_m2": 2.62, "asymmetry": 0.02, "isotope": "2H", "quadrupole_coupling_size_MHz": 0.181, "highest_NQR_line_MHz": 0.137}, "H10": {"Vzz_1e21_V_per_m2": 2.75, "asymmetry": 0.07, "isotope": "2H", "quadrupole_coupling_size_MHz": 0.19, "highest_NQR_line_MHz": 0.146}, "H11": {"Vzz_1e21_V_per_m2": 2.71, "asymmetry": 0.03, "isotope": "2H", "quadrupole_coupling_size_MHz": 0.187, "highest_NQR_line_MHz": 0.142}, "H12": {"Vzz_1e21_V_per_m2": 2.71, "asymmetry": 0.03, "isotope": "2H", "quadrupole_coupling_size_MHz": 0.187, "highest_NQR_line_MHz": 0.142}, "H13": {"Vzz_1e21_V_per_m2": 2.83, "asymmetry": 0.03, "isotope": "2H", "quadrupole_coupling_size_MHz": 0.196, "highest_NQR_line_MHz": 0.148}, "H14": {"Vzz_1e21_V_per_m2": 2.7, "asymmetry": 0.05, "isotope": "2H", "quadrupole_coupling_size_MHz": 0.187, "highest_NQR_line_MHz": 0.142}, "H15": {"Vzz_1e21_V_per_m2": 2.84, "asymmetry": 0.02, "isotope": "2H", "quadrupole_coupling_size_MHz": 0.196, "highest_NQR_line_MHz": 0.148}, "H16": {"Vzz_1e21_V_per_m2": 2.79, "asymmetry": 0.03, "isotope": "2H", "quadrupole_coupling_size_MHz": 0.193, "highest_NQR_line_MHz": 0.146}, "H17": {"Vzz_1e21_V_per_m2": 2.67, "asymmetry": 0.05, "isotope": "2H", "quadrupole_coupling_size_MHz": 0.184, "highest_NQR_line_MHz": 0.141}, "H18": {"Vzz_1e21_V_per_m2": 2.47, "asymmetry": 0.05, "isotope": "2H", "quadrupole_coupling_size_MHz": 0.171, "highest_NQR_line_MHz": 0.13}, "O1": {"Vzz_1e21_V_per_m2": -18.9, "asymmetry": 0.89, "Vzz_axis": "at 90° to its shortest bond (to C)", "isotope": "17O", "quadrupole_coupling_size_MHz": 11.7, "highest_NQR_line_MHz": 3.14}, "O2": {"Vzz_1e21_V_per_m2": -18.8, "asymmetry": 0.87, "Vzz_axis": "at 89° to its shortest bond (to C)", "isotope": "17O", "quadrupole_coupling_size_MHz": 11.6, "highest_NQR_line_MHz": 3.14}, "O3": {"Vzz_1e21_V_per_m2": -19.0, "asymmetry": 0.86, "Vzz_axis": "at 89° to its shortest bond (to C)", "isotope": "17O", "quadrupole_coupling_size_MHz": 11.8, "highest_NQR_line_MHz": 3.19}, "S1": {"Vzz_1e21_V_per_m2": -26.6, "asymmetry": 0.54, "isotope": "33S", "quadrupole_coupling_size_MHz": 44.6, "highest_NQR_line_MHz": 23.4}, "S2": {"Vzz_1e21_V_per_m2": -26.6, "asymmetry": 0.53, "isotope": "33S", "quadrupole_coupling_size_MHz": 44.7, "highest_NQR_line_MHz": 23.3}}}, "ground_state": {"method": "r²SCAN+rVV10", "program": "dft", "energy_above_hull_meV_per_atom": 157, "magnetic_order": "none"}, "notes_on_the_results": {"notes": ["By Löwdin's projections, O1's p orbital along the axis of Vzz holds 1.89 electrons, and the two across it 1.43 each on average; O2's p orbital along the axis of Vzz holds 1.88 electrons, and the two across it 1.42 each on average; O3's p orbital along the axis of Vzz holds 1.89 electrons, and the two across it 1.43 each on average. These counts move charge from anions to cations, so they compare only between sites with like neighbours, and to about 0.03 electron. In our tests such counts followed large changes of a gradient, but not always those of about 10%.", "Where the asymmetry is near 1, Vzz's sign and axis say little.", "The remaining notes are on the crystal's structure and ground state.", "Its volume ends 8% smaller than in the measured structure from which it began. The calculation leaves out thermal and zero-point expansion."]}, "run_times": {"this_property": ["r²SCAN+rVV10 single point with electric field gradients (68 atoms, 72 k-points): 36 s on 16 vCPUs (Intel Xeon).", "r²SCAN+rVV10 single point (68 atoms, 72 k-points): 59 s on 16 vCPUs (Intel Xeon).", "Together these used 25 vCPU-minutes."]}}